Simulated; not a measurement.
{"formula": "BaBe2N2", "space_group": "I4/mcm", "property": "band gap", "method": {"name": "HSE06, without phonons or spin–orbit coupling, but for the values that name the coupling", "program": "dft", "known_error": "In our tests on 150 semiconductors to which it gave 1 to 4 eV, HSE06 missed the measured gap by 0.3 eV on average, and was up to about 1 eV too narrow in ionic ones."}, "notes": ["HSE06's band edges were sought on its k-mesh, at points where the ground state's bands lie at or near their edges, and where its own levels pointed to a narrower gap. So a place that symmetry doesn't fix is usually taken from those bands, and is only rough.", "Coordinates of k are in the reciprocal axes of the conventional cell."], "values": {"band_gap_eV": 2.32, "gap_type": "indirect", "valence_top_at": "near k = (0.08, 0.08, 0.94)", "conduction_bottom_at": "near k = (0, 0, 0.59)", "least_direct_gap_eV": 2.37, "least_direct_gap_at": "near k = (0, 0, 0.59)", "band_gap_with_spin_orbit_eV": 2.32}, "structure": {"cell": {"a": 5.645, "c": 8.434}, "sites": [["Ba", "4a", 0, 0, 0.25], ["Be", "8h", 0.1283, 0.6283, 0], ["N", "8h", 0.3337, 0.8337, 0]], "relaxed_in": "r²SCAN", "starting_structure": "a calculated one from the Materials Project"}, "ground_state": {"method": "r²SCAN", "program": "dft", "energy_above_hull_meV_per_atom": 0, "band_gap_eV": 1.59, "magnetic_order": "none"}, "notes_on_the_results": {"notes": ["At their nearest, the two edges' k-points lie 0.29 Å⁻¹ apart.", "Spin–orbit coupling doesn't change the gap in r²SCAN on this structure, and so is taken not to change HSE06's."]}, "run_times": {"this_property": ["HSE06 single point with band energies (10 atoms, 75 k-points, bands at 5 k-points): 11 s on 16 vCPUs (AMD EPYC).", "r²SCAN+SOC single point with band energies (10 atoms, 75 k-points, with a search for the band edges over many further k-points): 8 s on 16 vCPUs (AMD EPYC).", "Together these used 5.1 vCPU-minutes.", "Of these, the runs added for a study of the band edges with spin–orbit coupling (methods run: r²SCAN+SOC) used 2.1 vCPU-minutes.", "A calculation may also rest on runs that weren't added for it."]}}